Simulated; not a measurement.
{"formula": "Dy2O3", "space_group": "Ia-3", "property": "point defect", "of": {"defect": "interstitial Al"}, "method": {"name": "DD-RSH-CAM supercell at one k-point, with the atoms relaxed from where r²SCAN left them after a search in PBEsol, and corrected for its size, with r²SCAN's changes of energy in a larger supercell of 160 atoms", "program": "VASP 6.6.1, with our DFT code for the band gap and the permittivities, and pydefect 0.10.1 for the correction", "known_error": "This sort of defect wasn't checked systematically, but donors' levels deeper than 0.1 eV were 0.4 eV from measured ones on average, and anion vacancies' 0.2 eV; those tests had no larger supercell and no relaxation in the hybrid. This method failed a later check on impurities of many sorts, though it would have passed without the cases in Ge. It missed 6 of 24 measured levels, and we allowed at most a fifth. With each missed one put at a band edge, it was off by 19% of the gap on average, and a guess of mid-gap by 28%. That leaves out 82 more, which it hadn't settled or hadn't been run for. Of the 17 in hosts other than Ge it missed 3, and was off by 14%, against that guess's 25%."}, "notes": ["Each charge's spin was chosen at a k-point that splits degenerate levels, and in PBEsol unless another came close there, so a higher one may be the true one. Only its likeliest places were calculated, so a lower one may have been missed. Only the nearest neighbours are listed, so longer bonds may be left out.", "In our tests on nine oxides of Zn, Cd or main-group metals, DD-RSH-CAM's gap was always wider than the measured one, by 0.7 eV on average. So this gap may be too wide, and levels may lie nearer one edge or both than is given.", "The remaining notes are on the crystal's structure and ground state.", "Dy is calculated as trivalent, with its 4f electrons held in the core, so their moment and levels are left out. Its PAW file is pslibrary's, regenerated with an added f projector that was set by agreement with VASP.", "The gap in r²SCAN is usually too narrow, but the 4f levels that are left out, above all Pr's and Tb's, can really lie inside a wide gap, and make the real one narrower still."], "caution": "Some of these results are doubtful; see the notes after them.", "structure": {"cell": {"a": 10.598}, "sites": [["Dy", "8a", 0, 0, 0], ["Dy", "24d", 0.2825, 0, 0.25], ["O", "48e", 0.0986, 0.141, 0.6295]], "relaxed_in": "r²SCAN", "starting_structure": "a calculated one from the Materials Project"}, "values": {"host_band_gap_eV": 6.91, "stable_charges": null, "transition_levels": [{"charges": "+3/+2", "above_valence_band_eV": 5.25, "below_conduction_band_eV": 1.66}, {"charges": "+2/0", "above_valence_band_eV": null, "below_conduction_band_eV": null}, {"charges": "0/-1", "above_valence_band_eV": 5.98, "below_conduction_band_eV": 0.93}], "capture_of_a_carrier": {"charge_before": 2, "captures": "hole", "zero_phonon_line_eV": 5.25, "relaxation_energy_eV": 1.17, "mean_phonon_energy_meV": 49, "huang_rhys_factor": 23.6, "classical_barrier_to_nonradiative_capture_eV": 3.57, "emission_peak_if_radiative_eV": 4.08, "emission_width_at_300_K_eV": 0.66}}, "ground_state": {"method": "r²SCAN", "program": "our DFT code", "energy_above_hull_meV_per_atom": 0, "magnetic_order_without_4f_moments": "none"}, "notes_on_the_results": {"notes": ["Charges from +3 to −1 were calculated, in a supercell of 80 atoms whose images lie 10.6 Å apart. There, at one mean-value k-point, away from Γ, VASP relaxed 15 defect structures with PBEsol, and then, with r²SCAN, the best at each charge that the defect held. A relaxation stops, often at its first step in the second functional, once it is predicted to gain under 4 meV more in the first or 8 meV in the second, and that gain is counted. One that runs out of steps may have up to 50 meV left. The size correction (after Kumagai and Oba) uses a static permittivity of 12.8.", "VASP then relaxed the perfect cell and six of the defect's structures in DD-RSH-CAM, on the same lattice. The perfect cell's atoms moved by up to 0.02 Å, which gained 0.08 eV, and the defect's structures were given the same moves beforehand. The valence-band top is the perfect cell's highest level, moved by r²SCAN's step from its k-point to the true top. The gap of 6.91 eV is DD-RSH-CAM's by our DFT code on r²SCAN's structure, plus the 0.02 eV by which relaxing widened it at the cell's k-point. The 4f electrons of Dy are held in the core, so any band edge, level or trapping that they would bring is left out. DD-RSH-CAM's share of exact exchange falls from 100% at short range to 26% at long range, which is the inverse of the crystal's electronic permittivity, and is half way between at 0.4 Å.", "At a charge of +1 it was run only without spin, between two states that have spin. So a lower state there may have been missed, and the level that skips it isn't settled.", "With r²SCAN, VASP also relaxed the states that are stable or nearly so in a larger supercell, of 160 atoms whose images lie 15.0 Å apart, and corrected them likewise. That changed their energies by +0.02 eV at +3, −0.04 eV at +2, +0.09 eV at +1, +0.01 eV at 0 and −0.05 eV at −1. DD-RSH-CAM wasn't run in that cell, and its energies at those charges are given the same changes.", "As the Fermi level rises through the gap, the defect's charge seems to go from +3 to +2, then 0, then −1. (+3/+2) lies 5.25 eV above the valence-band top and 1.66 eV below the conduction-band bottom. (+2/0) isn't settled, and came out 5.91 eV above the valence-band top and 1.00 eV below the conduction-band bottom. It takes more than one electron at once (negative U), and there the charge +1 lies 0.20 eV higher. (0/−1) lies 5.98 eV above the valence-band top and 0.93 eV below the conduction-band bottom.", "Counting from the valence-band top, the study from r²SCAN's energies, in HSE06's gap of 5.5 eV, has (+3/+2) at 3.96 eV; (+2/0) unsettled at 4.77 eV; (0/−1) at 5.12 eV. That puts (+3/+2) 1.53 eV and (0/−1) 0.37 eV below HSE06's conduction-band bottom. That study's energy at a charge of +2 isn't plain r²SCAN's, whose self-interaction tends to spread a carrier. The trapped electron's energy is taken from its orbital, as calculated in the same structure without that carrier. Not all of that study's levels are settled.", "At a charge of +3, it has 4 O at 1.75 Å. At a charge of +2, with one unpaired electron and 66% of the atoms' spin on three Dy, it has 4 O at 1.72 to 1.76 Å, and 2 O atoms have moved 0.7 to 0.8 Å towards it. At a charge of 0, with one unpaired electron and 48% of the atoms' spin on one Dy, it has 3 O at 1.85 Å, and one Dy atom has moved 0.9 Å away from it. At a charge of −1, it has 2 O at 1.81 Å.", "The defect's own relaxation in DD-RSH-CAM gained 0.12 eV at +3, 0.11 eV at +2, 0.07 eV at +1, 0.06 eV at 0 and 0.09 eV at −1. With self-interaction taken out, the study in r²SCAN traps an electron 1.53 eV from the conduction-band bottom, at a charge of +2. Methods can differ by half an eV or more on such a carrier, even on one structure.", "At a charge of +2 the defect can capture a hole from the valence-band top, which frees 5.25 eV. The atoms then move, by 3.6 amu^½ Å in mass-weighted distance, and give 1.17 eV to phonons, so the emission peaks at 4.08 eV. Of that relaxation, 0.28 eV is the correction for the cell's size, mostly for the ions' polarisation beyond it. The motion and its forces are only those within the cell. By the forces that set off that motion, the phonons' mean energy is 49 meV, and so the Huang–Rhys factor is 24. That makes the band 0.57 eV wide at half its height in the cold, and 0.66 eV at 300 K. The two states' parabolas cross 3.6 eV up, which is the classical barrier to capture without light. Any error in DD-RSH-CAM's gap passes into these energies. Stiff modes rule the phonons' mean energy, so the Huang–Rhys factor is a lower bound. This hybrid's light wasn't checked against measurement.", "The functionals r²SCAN and HSE06 agree that this defect can turn positive (a donor level), but not on whether it can also turn negative (an acceptor level): in r²SCAN it is stable at a charge of +3 and +2; in HSE06 at +3, +2, +1, 0 and −1. A level counts here however deep it is, and needn't dope the crystal. In r²SCAN a state at a disputed charge isn't counted, so that difference may not be real. Further charges may be stable in r²SCAN. The defect has no settled list of charges in DD-RSH-CAM. Of the levels that can be compared, (0/−1) differs most: HSE06 and DD-RSH-CAM put it 92% and 87% of the way up their gaps, and differ by 5% of the gap. Levels that aren't settled in r²SCAN or DD-RSH-CAM are left out of this comparison, and the functionals may differ more on those. These results aren't independent: each hybrid starts from r²SCAN's structures and spins and tries no other charge, and r²SCAN takes HSE06's band edges.", "Across a series of dopants between the atoms in this crystal, r²SCAN, HSE06 and DD-RSH-CAM mostly agree on the trend of the levels that all three give as values. Among 8 dopants, 32 pairs of those levels have the same charges and lie at least 5% of the gap apart in some functional, and all three put 27 of these pairs in the same order. That leaves out any level that one of them doesn't settle, on which they may agree less. On whether a dopant can turn positive, negative, both or neither anywhere in the gap, they agree for 7 of the 7 whose stable charges all three give.", "The remaining notes are on the crystal's structure and ground state.", "Only estimates put some other structures of this formula higher, so one may still be lower. They rest partly on a stored DFT result in VASP's r²SCAN+rVV10, shifted by a fit to the scale of our DFT code's r²SCAN, and partly on a structure that a learned potential relaxed, and DFT didn't."]}, "run_times": {"this_property": ["Our DFT code, r²SCAN DFPT permittivity and Born charges with their ground state (40 atoms, 3×3×3 k-mesh): 87 s on 16 vCPUs (AMD EPYC).", "Our DFT code, RPA@r²SCAN dielectric matrix at one q-point with its ground state (40 atoms, 1 k-point, 2,483 empty bands, 100 eV screening cutoff): 50 s on 16 vCPUs (AMD EPYC).", "Our DFT code, DD-RSH-CAM single point (40 atoms, 2×2×2 k-mesh): 90 s on 16 vCPUs (AMD EPYC).", "Our DFT code, DD-RSH-CAM's screened stand-in single point with band energies (40 atoms, 2×2×2 k-mesh, bands at 2 k-points): 3.1 min on 16 vCPUs (AMD EPYC).", "Our DFT code, r²SCAN single point (40 atoms, 3×3×3 k-mesh): 10 s on 4 vCPUs (AMD EPYC).", "Our DFT code, HSE06 single point with band energies (40 atoms, 2×2×2 k-mesh, bands at 2 k-points): 2.6 min on 16 vCPUs (AMD EPYC).", "Our DFT code, r²SCAN single point with band energies (40 atoms, 32 k-points, bands at 4 k-points): 18 s on 4 vCPUs (AMD EPYC).", "Our DFT code, r²SCAN DFPT Γ-point phonons, permittivity and Born charges with their ground state (40 atoms, 3×3×3 k-mesh): 9.3 min on 16 vCPUs (AMD EPYC).", "pydefect, finite-size charge corrections, 34 runs: 1 to 7 s each on 4 vCPUs (AMD EPYC), summing to 88 s.", "Its runs, timed or not, include those on the perfect crystal, and the semilocal search for the defect's structures."]}}